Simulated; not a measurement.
{"formula": "BaBeNpS4", "space_group": "P2_1/m", "property": "electric field gradients and quadrupole couplings", "method": {"name": "r²SCAN", "program": "dft", "known_error": "In our tests on 74 crystals, none a known magnet or with a U, 83 quadrupole couplings lay typically 10% from the measured ones, but small ones can be far off, and in four salts with nearly degenerate d orbitals Fe's Mössbauer splittings were mostly 1.6 to 3 times too large."}, "notes": ["The gradients are for atoms at rest. Vzz is the tensor's principal value of largest size. A coupling is the size of eQVzz/h, for the isotope's tabulated quadrupole moment Q (Stone, IAEA, INDC(NDS)-0833, 2021). A site's number counts its element's sites in the structure's order.", "Spin–orbit coupling is left out, which can move the gradients at and beside Np. In our tests it moved some heavy elements' by next to nothing, and Bi's in Bi₂Se₃ by over half.", "The gradients are those of the magnetic state, whose order, uneven filling of the orbitals or slight distortion can give a site a gradient or an asymmetry that the structure's symmetry forbids. Where it makes a site's atoms differ, the largest is given. An NQR line leaves out the hyperfine field of that order, which would split it.", "The remaining notes are on the crystal's structure and ground state.", "A partly filled 5f shell has several states in r²SCAN, and a calculation can end in one that is up to 0.1 eV per atom above the lowest, with another gap and another ranking of the magnetic orders.", "The ground state's moments on neptunium are the spins alone, without the orbital moments that spin–orbit coupling brings. The real moments on neptunium, and their order, may be quite different, or they may vanish.", "r²SCAN puts the filled 5f levels of neptunium too high and the empty ones too low, so the real gap may be much wider than r²SCAN's.", "r²SCAN can choose the wrong magnetic order, or give one to a crystal that really has none."], "caution": "Some of these results are doubtful; see the notes after them.", "structure": {"cell": {"a": 6.213, "b": 6.404, "c": 8.466, "beta": 108.72}, "sites": [["Ba", "2e", 0.2383, 0.25, 0.4354], ["Be", "2e", 0.7189, 0.25, 0.8231], ["Np", "2e", 0.2679, 0.25, 0.9441], ["S", "2e", 0.9029, 0.25, 0.653], ["S", "2e", 0.9262, 0.25, 0.0711], ["S", "4f", 0.493, 0.5024, 0.784]], "relaxed_in": "r²SCAN", "starting_structure": "a calculated one from the Alexandria database"}, "values": {"sites": {"Ba": {"Vzz_1e21_V_per_m2": -6.84, "asymmetry": 0.87, "isotope": "137Ba", "quadrupole_coupling_size_MHz": 39.0, "highest_NQR_line_MHz": 21.8}, "Be": {"Vzz_1e21_V_per_m2": -0.025, "asymmetry": 0.59, "isotope": "9Be", "quadrupole_coupling_size_MHz": 0.032, "highest_NQR_line_MHz": 0.017}, "Np": {"Vzz_1e21_V_per_m2": null}, "S1": {"Vzz_1e21_V_per_m2": 3.24, "asymmetry": 0.21, "Vzz_axis": "towards a neighbouring Be", "isotope": "33S", "quadrupole_coupling_size_MHz": 5.44, "highest_NQR_line_MHz": 2.74}, "S2": {"Vzz_1e21_V_per_m2": 1.91, "asymmetry": 0.92, "Vzz_axis": "along b", "isotope": "33S", "quadrupole_coupling_size_MHz": 3.2, "highest_NQR_line_MHz": 1.81}, "S3": {"Vzz_1e21_V_per_m2": -1.24, "asymmetry": 0.48, "Vzz_axis": "at 40° to its shortest bond (to Be)", "isotope": "33S", "quadrupole_coupling_size_MHz": 2.07, "highest_NQR_line_MHz": 1.08}}}, "ground_state": {"method": "r²SCAN", "program": "dft", "energy_above_hull_meV_per_atom": 74, "magnetic_order": "ferromagnetic", "kind_of_order_is_decided_in_this_method": false}, "notes_on_the_results": {"notes": ["In 10²¹ V/m², Vzz comes out as +37.9 (asymmetry 0.74) at Np. That isn't given as a value, since the f shell may be partly filled, and this calculation can't be relied on for which of its orbitals are filled.", "By Löwdin's projections, S1's p orbital along the axis of Vzz holds 1.49 electrons, and the two across it 1.60 each on average; S2's p orbital along the axis of Vzz holds 1.55 electrons, and the two across it 1.51 each on average; S3's p orbital along the axis of Vzz holds 1.56 electrons, and the two across it 1.50 each on average. These counts move charge from anions to cations, so they compare only between sites with like neighbours, and to about 0.03 electron. In our tests an imbalance of under 0.2 electron followed the gradient poorly.", "Where the asymmetry is near 1, Vzz's sign and axis say little.", "The remaining notes are on the crystal's structure and ground state.", "The magnetic order is undecided, since the states that were compared may fill their orbitals differently."]}, "run_times": {"this_property": ["r²SCAN single point with electric field gradients (14 atoms, 120 k-points, spin-polarised): 3.9 min on 16 vCPUs (Intel Xeon).", "r²SCAN single point (14 atoms, 120 k-points, spin-polarised): 3.4 min on 16 vCPUs (Intel Xeon).", "Together these used 1.9 vCPU-hours."]}}